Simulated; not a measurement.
{"formula": "Zn2SnGeAs4", "space_group": "I-4", "property": "vacancy", "of": {"defect": "Ge vacancy", "ends_as": "As on Ge's site beside a vacancy of As", "charge": 0}, "method": {"name": "r²SCAN supercell, relaxed in a fixed cell", "program": "dft", "known_error": "In 25 pure metals the vacancy's energy was 0.3 eV from the measured one on average and up to 1.1 eV off, and five vacancies other than O's in compounds with a gap were 0.2 to 1.1 eV too low; no alloy or metallic compound was checked, and of magnetic compounds only two oxides, whose O vacancies were 0.3 and 0.9 eV too high."}, "notes": ["It is in a supercell of 64 atoms that repeats every 11.5 Å.", "In the compound the chemical potential of Ge is at most its element's, and wherever it is lower, the vacancy costs less by as much.", "Only the neutral defect was calculated, though in a crystal with a gap a charged one may cost less.", "The values leave out spin–orbit coupling."], "caution": "Some of these results are doubtful; see the notes after them.", "values": {"formation_energy_with_its_atom_put_in_its_element_eV": 1.78, "element_as": "Ge (space group Fd-3m)", "change_of_net_moment_muB": 0.0}, "structure": {"cell": {"a": 5.768, "c": 11.494}, "sites": [["Zn", "2a", 0, 0, 0], ["Zn", "2c", 0, 0.5, 0.25], ["Sn", "2b", 0, 0, 0.5], ["Ge", "2d", 0, 0.5, 0.75], ["As", "8g", 0.236, 0.2392, 0.8698]], "relaxed_in": "r²SCAN", "starting_structure": "a calculated one from the Open Quantum Materials Database"}, "ground_state": {"method": "r²SCAN", "program": "dft", "energy_above_hull_meV_per_atom": 6, "magnetic_order": "none"}, "notes_on_the_results": {"notes": ["With no atom moved, it would take 3.71 eV in a run without spin, and perhaps far less with spin.", "Relaxing moves the nearest atoms: 4 As by between 2.27 Å inwards and 0.01 Å outwards. One As atom moves into the empty site and leaves its own, so the defect is an antisite beside a vacancy of As. The distances that shorten by 0.4 Å or more, to under 3.6 Å, are 3 As–As from 4.00 to 2.48 Å.", "The crystal's gap in r²SCAN is 0.48 eV, and the vacancy leaves no level deep in it, and no free electrons or holes.", "A learned potential (PET-OMat) gave DFT its first guess. It also pushed the atoms around this vacancy to look for other minima, and the lowest that it reached in that way led DFT to the form that counts. Such a search can miss a still lower one. Five further starting structures for DFT had a new bond or two between the vacancy's anions, or one anion moved into the empty site. Those gave no clearly lower form. Also relaxed: the same site from a starting structure with bonded anions, 1.59 eV higher (its largest move is As's 0.76 Å and its shortest new contact is As–As at 2.57 Å); the same site from its first guess, 1.60 eV higher (its largest move is As's 0.23 Å); the same site from a starting structure with bonded anions, 1.68 eV higher (its largest move is As's 0.74 Å and its shortest new contact is As–As at 2.57 Å).", "The remaining notes are on the crystal's structure and ground state.", "In r²SCAN, a gap as narrow as this crystal's is often half the real one, or less."]}, "run_times": {"this_property": ["The learned potential PET-OMat, relaxations of a supercell with a vacancy (63 atoms, 1 defect position): 32 s on 16 vCPUs (AMD EPYC).", "r²SCAN relaxation in a fixed cell, 2 runs (9 k-points, 6 steps): 89 s (63 atoms) and 1.8 min (64 atoms) on 16 vCPUs (Intel Xeon).", "r²SCAN relaxation in a fixed cell (63 atoms, 9 k-points, 5 steps): 2.0 min on 4 vCPUs (Intel Xeon 6975P-C).", "r²SCAN relaxation in a fixed cell, 5 runs (63 atoms, 9 k-points): from 6 s (6 steps) to 7 s (8 steps) on one H100 GPU, summing to 32 s.", "r²SCAN single point, 7 runs (63 atoms): from 27 s to 4.4 min (both of those: 9 k-points, spin-polarised) on 16 vCPUs, summing to 13 min.", "r²SCAN single point, 9 runs: from 7 s (8 atoms, 72 k-points) to 8.5 min (63 atoms, 9 k-points, spin-polarised) on 4 vCPUs, summing to 28 min.", "r²SCAN single point (63 atoms, 9 k-points, spin-polarised): 6 s on one H100 GPU.", "Together these used 6.4 vCPU-hours and 38 s of an H100.", "Its runs, timed or not, include those on the perfect crystal, but not any shared ones behind its element's energy."]}}